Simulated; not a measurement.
{"formula": "CaLaPt2Zn2", "space_group": "P-3m1", "property": "orbital make-up of the electronic states", "method": {"name": "r²SCAN, with Löwdin's projections of the states", "program": "our DFT code", "known_error": "In our tests on 61 crystals, our DFT code and VASP agreed within 0.05 eV on a centre and 1 point on a share nine times in ten, but another choice of orbitals often changes a share by 10 to 60% of itself, and typically moves a centre by 0.1 eV, or by 0.3 for an early metal's d and 0.7 for a metal's p."}, "notes": ["Our DFT code projects the states on free atoms' orbitals, made orthogonal by Löwdin's method, and our own script averages over energy, so counts and shares are approximate.", "A shell's centre is the mean energy of the middle 80% of its filled states, over all its element's atoms, and its marks are the means around their 10% and 90% points. Its count includes its share of the bonds, so a formally empty shell has one too.", "In our tests against measurement (in arXiv:1505.05245 and arXiv:2007.11150), r²SCAN put the d states of Zn and Cd 1.6 to 3.2 eV too high.", "Energies are from the Fermi level, and states are counted down to −12 eV, or −17 for La 5d and Zn 3d. A shell may have gaps between its marks, so its centre is a mean and needn't be a level. Weight in a distant band can pull a mark far out, and the centre too.", "Densities of states are of both spins, and are converged to about 5%, except beside narrow peaks and in dips. Those at the Fermi level are averaged over about 0.1 eV, so beside a steep edge they take in its tail.", "The empty d shell of Ca is projected on for the shares, and not for the counts.", "The d shells of Ca and La are wide enough to take in part of the neighbours' states, so their weight in the filled states and at the Fermi level can be too high.", "The f shell of La is empty in the free atom, so its count is mixed in from other states, and its weight in the filled states and at the Fermi level depends much on the projection.", "These states are calculated without spin–orbit coupling, which would split Pt 5d."], "caution": "Some of these results are doubtful; see the notes after them.", "structure": {"cell": {"a": 4.404, "c": 7.669}, "sites": [["Ca", "1a", 0, 0, 0], ["La", "1b", 0, 0, 0.5], ["Pt", "2d", "1/3", "2/3", 0.2515], ["Zn", "2d", "1/3", "2/3", 0.7696]], "relaxed_in": "r²SCAN", "starting_structure": "a calculated one from the Alexandria database"}, "values": {"filled_shells": {"La 5d": {"electrons_per_atom": 2.3, "centre_eV": -2.77, "lower_mark_eV": -5.7, "upper_mark_eV": -0.2}, "La 4f": {"electrons_per_atom": 0.2, "centre_eV": -2.24, "lower_mark_eV": -4.4, "upper_mark_eV": -0.3}, "Pt 5d": {"electrons_per_atom": 9.3, "centre_eV": -3.22, "lower_mark_eV": -4.4, "upper_mark_eV": -2.5}, "Zn 3d": {"electrons_per_atom": 10.0, "centre_eV": -7.46, "lower_mark_eV": -7.6, "upper_mark_eV": -7.2}}, "states_at_the_fermi_level_per_eV_per_atom": 0.62, "mean_states_per_eV_per_atom_in_ranges_from_the_fermi_level": {"−1.5 to 0 eV": 0.33, "−0.3 to 0 eV": 0.59, "0 to 0.3 eV": 0.56, "0 to 1.5 eV": 0.68}, "shares_at_the_fermi_level_percent": {"La 5d": 30, "Ca 3d": 13, "Pt 5d": 10, "La 4f": 2, "the rest": 44}, "states_at_the_fermi_level_per_eV_per_atom_of_its_element": {"Ca 3d": 0.48, "La 5d": 1.1, "La 4f": 0.086, "Pt 5d": 0.19, "Zn 3d": 0.009}}, "ground_state": {"method": "r²SCAN", "program": "our DFT code", "energy_above_hull_meV_per_atom": 34, "magnetic_order": "none"}, "notes_on_the_results": {"notes": ["Within 1.5 eV of the Fermi level the density of states, per eV and atom and averaged over about 0.1 eV, is highest (0.91) at +0.85 eV. Within 1.5 eV of the Fermi level it is lowest (0.18) at −0.80 eV.", "The rest of the states lies in shells that aren't named, such as most elements' outer s, or in no orbital, as between the atoms. At the Fermi level it is so large that the named shells are a poor description. Most metals' empty p shells aren't projected on, so their neighbours' counts and shares take in part of that weight."]}, "run_times": {"this_property": ["Our DFT code, r²SCAN single point with density of states, 2 runs (6 atoms, 405 k-points, 2,601-point k-mesh for the density of states): 11 to 12 s each on 16 vCPUs (AMD EPYC).", "Of these, the runs added for the analysis of the shells (methods run: r²SCAN) used 2.9 vCPU-minutes.", "Of these, the runs added for the analysis of the Fermi level (methods run: r²SCAN) used 3.2 vCPU-minutes.", "A calculation may also rest on runs that weren't added for it."]}}